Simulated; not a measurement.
{"formula": "LaNiSn3", "space_group": "Cmmm", "property": "orbital make-up of the electronic states", "method": {"name": "r²SCAN, with Löwdin's projections of the states", "program": "our DFT code", "known_error": "In our tests on 61 crystals, our DFT code and VASP agreed within 0.05 eV on a centre and 1 point on a share nine times in ten, but another choice of orbitals often changes a share by 10 to 60% of itself, and typically moves a centre by 0.1 eV, or by 0.3 for an early metal's d and 0.7 for a metal's p."}, "notes": ["Our DFT code projects the states on free atoms' orbitals, made orthogonal by Löwdin's method, and our own script averages over energy, so counts and shares are approximate.", "A shell's centre is the mean energy of the middle 80% of its filled states, over all its element's atoms, and its marks are the means around their 10% and 90% points. Its count includes its share of the bonds, so a formally empty shell has one too.", "Energies are from the Fermi level, and states are counted down to −12 eV, or −17 for La 5d, Sn 5s and Sn 5p. A shell may have gaps between its marks, so its centre is a mean and needn't be a level. Weight in a distant band can pull a mark far out, and the centre too.", "Densities of states are of both spins, and are converged to about 5%, except beside narrow peaks and in dips. Those at the Fermi level are averaged over about 0.1 eV, so beside a steep edge they take in its tail.", "The rest of the states lies in shells that aren't named, such as most elements' outer s, or in no orbital, as between the atoms. Most metals' empty p shells aren't projected on, so their neighbours' counts and shares take in part of that weight.", "The d shell of La is wide enough to take in part of the neighbours' states, so its weight in the filled states and at the Fermi level can be too high.", "The f shell of La is empty in the free atom, so its count is mixed in from other states, and its weight in the filled states and at the Fermi level depends much on the projection.", "These states are calculated without spin–orbit coupling, which would split Sn 5p."], "caution": "The crystal's structure or ground state is in some doubt; see the notes after the results.", "structure": {"cell": {"a": 4.52, "b": 23.969, "c": 4.506}, "sites": [["La", "4i", 0, 0.1684, 0], ["Ni", "4j", 0, 0.3899, 0.5], ["Sn", "4i", 0, 0.4404, 0], ["Sn", "4j", 0, 0.0598, 0.5], ["Sn", "4j", 0, 0.2862, 0.5]], "relaxed_in": "r²SCAN", "starting_structure": "a calculated one from the Open Quantum Materials Database"}, "values": {"filled_shells": {"La 5d": {"electrons_per_atom": 2.3, "centre_eV": -2.26, "lower_mark_eV": -7.1, "upper_mark_eV": -0.4}, "La 4f": {"electrons_per_atom": 0.2, "centre_eV": -1.63, "lower_mark_eV": -4.8, "upper_mark_eV": -0.2}, "Ni 3d": {"electrons_per_atom": 8.9, "centre_eV": -1.94, "lower_mark_eV": -3.0, "upper_mark_eV": -0.9}, "Sn 5s": {"electrons_per_atom": 1.4, "centre_eV": -7.64, "lower_mark_eV": -9.8, "upper_mark_eV": -3.9}, "Sn 5p": {"electrons_per_atom": 2.7, "centre_eV": -2.93, "lower_mark_eV": -7.0, "upper_mark_eV": -0.9}}, "states_at_the_fermi_level_per_eV_per_atom": 0.31, "mean_states_per_eV_per_atom_in_ranges_from_the_fermi_level": {"−1.5 to 0 eV": 0.72, "−0.3 to 0 eV": 0.37, "0 to 0.3 eV": 0.27, "0 to 1.5 eV": 0.45}, "shares_at_the_fermi_level_percent": {"La 5d": 33, "Sn 5p": 32, "Ni 3d": 22, "Sn 5s": 4, "La 4f": 4, "the rest": 3}, "states_at_the_fermi_level_per_eV_per_atom_of_its_element": {"La 5d": 0.52, "La 4f": 0.065, "Ni 3d": 0.35, "Sn 5s": 0.022, "Sn 5p": 0.17}}, "ground_state": {"method": "r²SCAN", "program": "our DFT code", "energy_above_hull_meV_per_atom": 0, "magnetic_order": "none"}, "notes_on_the_results": {"notes": ["Within 1.5 eV of the Fermi level the density of states, per eV and atom and averaged over about 0.1 eV, is highest (1.28) at the lower end of that range. Within 1.5 eV of the Fermi level it is lowest (0.22) at +0.40 eV.", "The remaining notes are on the crystal's structure and ground state.", "Learned potentials relaxed some other structures of this formula and put them higher, and DFT didn't calculate them, so one may still be lower."]}, "run_times": {"this_property": ["Our DFT code, r²SCAN single point with density of states (10 atoms, 8×8×8 k-mesh, 15×15×15 k-mesh for the density of states): 68 s on 16 vCPUs (AMD EPYC)."]}}